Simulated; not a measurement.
{"formula": "CsKMg2As2", "space_group": "P4mm", "property": "band gap", "method": {"name": "HSE06, without phonons or spin–orbit coupling, but for the values that name the coupling", "program": "dft", "known_error": "In our tests on 150 semiconductors to which it gave 1 to 4 eV, HSE06 missed the measured gap by 0.3 eV on average, and was up to about 1 eV too narrow in ionic ones."}, "notes": ["In our tests on 16 gaps under 4 eV, HSE06 with the coupling was 0.2 eV narrower than measured on average, and it can be 1 eV narrower in an ionic crystal."], "values": {"band_gap_eV": 1.81, "gap_type": "indirect", "valence_top_at": "Z", "conduction_bottom_at": "Γ", "least_direct_gap_eV": 1.9, "least_direct_gap_at": "Γ", "band_gap_with_spin_orbit_eV": 1.71}, "structure": {"cell": {"a": 4.569, "c": 8.274}, "sites": [["Cs", "1a", 0, 0, 0], ["K", "1b", 0.5, 0.5, 0.2941], ["Mg", "2c", 0.5, 0, 0.6277], ["As", "1a", 0, 0, 0.4487], ["As", "1b", 0.5, 0.5, 0.8019]], "relaxed_in": "r²SCAN+rVV10", "starting_structure": "a calculated one from the Open Quantum Materials Database"}, "ground_state": {"method": "r²SCAN+rVV10", "program": "dft", "energy_above_hull_meV_per_atom": 16, "band_gap_eV": 1.59, "magnetic_order": "none"}, "notes_on_the_results": {"notes": ["The gap with spin–orbit coupling is HSE06's, less the 0.10 eV that the coupling takes from the gap in r²SCAN on this structure."]}, "run_times": {"this_property": ["HSE06 single point with band energies (6 atoms, 75 k-points, bands at 4 k-points): 10 s on 16 vCPUs (AMD EPYC).", "r²SCAN single point, 2 runs (6 atoms): 10 s (75 k-points) and 19 s (216 k-points) on 4 vCPUs (Intel Xeon).", "r²SCAN single point with band energies, 2 runs (6 atoms, 75 k-points): 8 s (bands at 19 k-points) and 12 s (bands at 59 k-points) on 4 vCPUs (Intel Xeon).", "r²SCAN+SOC single point with band energies (6 atoms, 75 k-points, with a search for the band edges over many further k-points): 30 s on 16 vCPUs (Intel Xeon).", "Together these used 14 vCPU-minutes.", "Of these, the runs added for a study of the band edges with spin–orbit coupling (methods run: r²SCAN, r²SCAN+SOC) used 11 vCPU-minutes.", "A calculation may also rest on runs that weren't added for it."]}}